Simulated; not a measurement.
{"formula": "Co4Al5Si", "space_group": "C2/m", "property": "electric field gradients and quadrupole couplings", "method": {"name": "r²SCAN", "program": "dft", "known_error": "In our tests on 74 crystals, 83 quadrupole couplings of various elements lay typically 10% from the measured ones, and within 25% four times in five, though small ones can be far off."}, "notes": ["The gradients are for atoms at rest. Vzz is the tensor's principal value of largest size. A coupling is the size of eQVzz/h, for the isotope's tabulated quadrupole moment Q (Stone, IAEA, INDC(NDS)-0833, 2021). A site's number counts its element's sites in the structure's order.", "The remaining notes are on the crystal's structure and ground state.", "r²SCAN puts the magnetic metals Cr, Fe and Co too low in energy beside many of their compounds, so one that has been made can seem unstable, most of all where that element is among its competing phases."], "caution": "Some of these results are doubtful; see the notes after them.", "values": {"sites": {"Co1": {"Vzz_1e21_V_per_m2": 1.39, "asymmetry": 0.14, "isotope": "59Co", "quadrupole_coupling_size_MHz": 14.2, "highest_NQR_line_MHz": 3.03}, "Co2": {"Vzz_1e21_V_per_m2": -2.1, "asymmetry": 0.92, "isotope": "59Co", "quadrupole_coupling_size_MHz": 21.3, "highest_NQR_line_MHz": 4.16}, "Al1": {"Vzz_1e21_V_per_m2": 3.93, "asymmetry": 0.04, "Vzz_axis": "at 80° to its shortest bond (to Co)", "isotope": "27Al", "quadrupole_coupling_size_MHz": 13.9, "highest_NQR_line_MHz": 4.18}, "Al2": {"Vzz_1e21_V_per_m2": -2.14, "asymmetry": 0.1, "Vzz_axis": "towards a neighbouring Co", "isotope": "27Al", "quadrupole_coupling_size_MHz": 7.6, "highest_NQR_line_MHz": 2.28}, "Al3": {"Vzz_1e21_V_per_m2": -2.32, "asymmetry": 0.32, "Vzz_axis": "towards a neighbouring Co", "isotope": "27Al", "quadrupole_coupling_size_MHz": 8.22, "highest_NQR_line_MHz": 2.42}, "Si": {"Vzz_1e21_V_per_m2": 4.82, "asymmetry": 0.42}}}, "structure": {"cell": {"a": 12.007, "b": 3.962, "c": 5.465, "beta": 91.25}, "sites": [["Co", "4i", 0.1573, 0, 0.7424], ["Co", "4i", 0.4919, 0, 0.2601], ["Al", "2a", 0, 0, 0], ["Al", "4i", 0.3268, 0, 0.5116], ["Al", "4i", 0.3281, 0, 0.9941], ["Si", "2c", 0, 0, 0.5]], "relaxed_in": "r²SCAN", "starting_structure": "a calculated one from the Alexandria database"}, "ground_state": {"method": "r²SCAN", "program": "dft", "energy_above_hull_meV_per_atom": 99, "magnetic_order": "none"}, "notes_on_the_results": {"notes": ["By Löwdin's projections, Al1's p orbital along the axis of Vzz holds 0.62 electrons, and the two across it 0.82 each on average; Al2's p orbital along the axis of Vzz holds 0.82 electrons, and the two across it 0.70 each on average; Al3's p orbital along the axis of Vzz holds 0.83 electrons, and the two across it 0.71 each on average. These counts move charge from anions to cations, so they compare only between sites with like neighbours, and to about 0.03 electron. In our tests an imbalance of under 0.2 electron followed the gradient poorly.", "At Co1, Co2 and Si, a coarser mesh of k-points may change the gradient by up to a quarter, or by 0.04 × 10²¹ V/m² where it is small.", "Where the asymmetry is near 1, Vzz's sign and axis say little."]}, "run_times": {"this_property": ["r²SCAN single point with electric field gradients, 2 runs (10 atoms): 17 s (1,440 k-points) and 28 s (3,000 k-points) on 16 vCPUs (AMD EPYC).", "r²SCAN single point (10 atoms, 648 k-points): 17 s on 16 vCPUs (AMD EPYC).", "Together these used 17 vCPU-minutes."]}}